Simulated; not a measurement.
{"step": "CCHC(C)CO* → CCHCC* + CO*", "face": "Ru(10-11)", "about": "Part of a network of reactions for the thermal atomic layer deposition of Ru on itself. The slab was cut from the crystal at rev-vdW-DF2's lattice (a = 2.711, c = 4.276 Å), and is 6.5 Å thick, with its lowest 50% of atoms held. In rev-vdW-DF2 its surface energy is 10% above that of the lowest face that was tried, (0001). In rev-vdW-DF2's tests of this slab with Cl, CO and an adatom, a finer k-mesh than the energies' moved an energy of adsorption by up to 0.02 eV (1.0%), a wider cell (where the site was the same) by 0.008 eV (0.4%), and more held layers by 0.09 eV (4.8%), where the percentages are of those energies' mean size.", "method": "Plane-wave PAW DFT in our DFT code. rev-vdW-DF2 made the structures and vibrations, from starts that learned potentials proposed, and r²SCAN+rVV10, optB88-vdW and RPBE are single points on those structures. optB88-vdW is close kin to rev-vdW-DF2, so their agreement shows little, and RPBE has no dispersion, so it binds large fragments too weakly. A star marks what is adsorbed. Each fragment is alone in its cell on a clean face, where a film that grows is crowded and rough. Energies are electronic, with no zero-point energy unless they say so. The slab is Ru56, with its lowest 28 atoms held, in a cell of 0.93 nm² by 22.5 Å, with a dipole correction. Its k-mesh is 2×2 shifted for structures and 3×3 for energies, which are extrapolated from a Gaussian smearing of 0.2 eV. Each energy had a search for lower electronic states. rev-vdW-DF2's also tested for a magnet, and the other methods have spin only where it found one. Wavenumbers are with the slab held still, so by the reduced mass the stretch of a bond to one of its atoms is too low, by up to about half where that atom is much the lighter. Reactants and products are each at their lowest found, and apart, from runs that aren't among those timed here. Atoms count as bonded within 1.22 times the sum of their covalent radii plus 0.1 Å, and hollows of different stacking aren't told apart.", "search": "The learned potential PET-MAD began 18 scans and 40 guesses with the bonds half made, and refined the lowest, which it also tried at 24 other places. Another learned potential climbed from 32 copies of the lowest tops. DFT tried 2 of the lowest paths, and a lower one may exist. Moves between sites and conformers are taken to be faster than the step. One calculator jumped between all these structures, which is the likely cause of any warning on its trajectory's energy.", "known_errors": ["Against 15 barriers of small molecules on Ru, Rh, Ir and NiAl, derived from measurements (three are those of functionals that match molecular beams, one of them RPBE), the mean absolute error was 0.41 eV (46% of the mean size) in rev-vdW-DF2, 0.50 (55%) in r²SCAN+rVV10, 0.35 (39%) in optB88-vdW and 0.16 (18%) in RPBE. On average rev-vdW-DF2 put the 7 from the gas 0.56 eV (77%) too low, the 5 splittings on the surface 0.29 eV (31%) too low and the 3 recombinations 0.28 eV (22%) too high. In rev-vdW-DF2, 29 differences between them of over 0.2 eV (0.87 on average) were 58% off, and 86% had the right sign. So rev-vdW-DF2 missed our pass mark (0.2 eV and 25%, with differences under 50% off and 85% right in sign). RPBE met it. Trends between faces are barely tested. No measured case had a halogen, a precursor or a large ligand, or was on Mo or a silicide.", "A random 162 steps were searched again on PET-MAD alone, about three times as hard and from another seed. In rev-vdW-DF2 its top was over 0.1 eV lower (about 14% of a typical barrier) in 24, and that much higher in 11. Only 10 of the lower ones were converged saddles that lead to the products, and those were at most 0.5 eV lower.", "As a test of the program alone, VASP made r²SCAN+rVV10 single points on the same structures for 1099 steps of smaller fragments without spin. Its barriers differed from our DFT code's by a mean 0.004 eV (0.6% of their mean size), and by at most 0.03."], "outcome": "The top is a saddle that was converged on DFT's forces, with a negative curvature along its mode. DFT relaxations from its two sides gave the structures before and after it. Those could stop at 0.05 eV/Å, so either may be a shelf and no true minimum.", "top_above_the_reactants_eV": {"rev-vdW-DF2": 0.56, "r²SCAN+rVV10": 0.56, "optB88-vdW": 0.51, "RPBE": 0.52, "range": "0.05 eV, 9% of their mean size (0.05 eV without RPBE)"}, "reaction_energy_eV": {"rev-vdW-DF2": -0.64, "r²SCAN+rVV10": -0.75, "optB88-vdW": -0.61, "RPBE": -0.61, "range": "0.14 eV, 21% of their mean size (0.14 eV without RPBE)", "signs": "agree"}, "rates": {"about": "By transition-state theory, at kT/h over the highest in free energy of the top and the two sides, with no tunnelling, diffusion or count of equivalent paths. Where two fragments meet, a constant is per site, and is to be multiplied by both coverages. The adsorbate's atoms vibrate harmonically on a rigid slab, with imaginary modes and those under 50 cm⁻¹ raised to that, which understates the entropy of what is loosely bound.", "°C": [200, 300, 400], "forward": {"rev-vdW-DF2_zero_point_change_to_the_top_eV": -0.07, "rev-vdW-DF2_prefactor_over_the_top_at_300_°C_per_s": "2.2e+13", "log10_rate_constant_per_s": {"rev-vdW-DF2": [8.1, 9.1, 9.8], "r²SCAN+rVV10": [8.0, 9.0, 9.7], "optB88-vdW": [8.6, 9.5, 10.1], "RPBE": [8.5, 9.4, 10.1], "range": [0.6, 0.5, 0.4], "range_without_RPBE": [0.6, 0.5, 0.4]}}, "backward": {"rev-vdW-DF2_zero_point_change_to_the_top_eV": 0.0, "rev-vdW-DF2_prefactor_over_the_top_at_300_°C_per_s": "7.6e+12", "log10_rate_constant_per_s": {"rev-vdW-DF2": [0.1, 2.4, 3.9], "r²SCAN+rVV10": [-1.1, 1.4, 3.1], "optB88-vdW": [0.9, 3.0, 4.5], "RPBE": [0.9, 3.0, 4.4], "range": [2.0, 1.6, 1.4], "range_without_RPBE": [2.0, 1.6, 1.4]}}}, "in_rev-vdW-DF2": {"apart": {"CCHC(C)CO*": "C to 4 Ru (×2); C to 1 Ru (×3)", "CCHCC*": "C to 3 Ru; C to 2 Ru; C to 1 Ru; C to 4 Ru", "CO*": "C to 4 Ru"}, "along_the_path": {"before": {"eV_against_the_top_on_the_structures_mesh": -0.58, "parting_C4–C6_Å": 1.52, "bonded": "C to 4 Ru (×2); C to 1 Ru (×3)"}, "top": {"eV_against_the_top_on_the_structures_mesh": 0.0, "parting_C4–C6_Å": 2.12, "bonded": "C to 4 Ru (×2); C to 1 Ru (×3)"}, "after": {"eV_against_the_top_on_the_structures_mesh": -1.01, "parting_C4–C6_Å": 3.8, "bonded": "C to 4 Ru; C to 1 Ru (×2); C to 2 Ru (×2)"}}, "at_the_top": {"bonds_to_the_slab_Å": {"C1–Ru(s)": [2.09, 2.12, 2.2, 2.23], "C2–Ru(s)": [2.23], "C4–Ru(s)": [2.21], "C5–Ru(s)": [2.07, 2.13, 2.22, 2.3], "C6–Ru(s)": [2.0]}, "own_bonds_Å": {"C1–C2": 1.45, "C2–H3": 1.09, "C2–C4": 1.45, "C4–C5": 1.39, "C6–O7": 1.17}, "bader_charge_e": -1.4, "bader_charges_e": {"C1": -0.55, "C2": -0.05, "H3": 0.08, "C4": -0.14, "C5": -0.53, "C6": 0.87, "O7": -1.09}, "work_function_eV": {"clean": 5.2, "with_it": 5.39}, "d_band_centre_of_the_bonded_atoms_when_clean_eV": -1.38, "largest_move_of_a_slab_atom_Å": 0.13, "wavenumbers_cm-1": "420i 49 165 241 254 287 328 342 370 411 414 460 499 643 833 993 1081 1223 1283 1842 3048", "structure_Å": "C1 0.00 0.00 0.93; C2 0.88 -0.69 1.85; H3 1.58 -0.16 2.51; C4 0.90 -2.13 1.77; C5 0.05 -2.84 0.93; C6 2.88 -2.82 2.01; O7 3.14 -3.03 3.14; Ru(s) 1.29 1.38 -0.26; Ru(s) 1.32 -1.32 -0.24; Ru(s) -1.34 1.36 0.07; Ru(s) -1.36 -1.37 0.04; Ru(s) 1.28 -4.13 -0.24; Ru(s) -1.36 -4.09 0.07; Ru(s) 3.54 -2.72 0.12"}}, "run_times": ["a search for a fragment's poses with the learned potential PET-MAD (63 atoms): 312 s on 16 vCPUs (Intel Xeon).", "a search for a step's saddles with the learned potential PET-MAD (63 atoms): 667 s on 16 vCPUs (Intel Xeon).", "rev-vdW-DF2 search for a saddle and its ends in our DFT code, with the learned potential PET-MAD choosing the steps (63 atoms): 1,215 s on 16 vCPUs (Intel Xeon).", "rev-vdW-DF2 relaxation of a slab in our DFT code (56 atoms): 27 s on 16 vCPUs (AMD EPYC).", "rev-vdW-DF2 single point on a slab in our DFT code, with a search for lower electronic states, 3 runs (56 to 63 atoms): 19 to 338 s each on 16 vCPUs (AMD EPYC, Intel Xeon).", "r²SCAN+rVV10 single point on a slab in our DFT code, with a search for lower electronic states, 2 runs (56 to 63 atoms): 130 to 134 s each on 16 vCPUs (AMD EPYC).", "optB88-vdW single point on a slab in our DFT code, with a search for lower electronic states, 2 runs (56 to 63 atoms): 45 to 46 s each on 16 vCPUs (AMD EPYC).", "RPBE single point on a slab in our DFT code, with a search for lower electronic states, 2 runs (56 to 63 atoms): 60 to 65 s each on 16 vCPUs (Intel Xeon).", "searches for saddles and their ends with a learned potential, and not DFT (63 atoms): 25 s on one shared H100.", "rev-vdW-DF2 force constants of an adsorbate by finite differences in our DFT code, 2 runs (63 atoms): 226 to 340 s each on 16 vCPUs (AMD EPYC, Intel Xeon)."]}